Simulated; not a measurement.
{"formula": "TiRhPdSn", "space_group": "I-4m2", "property": "optical response and colour of a metal", "method": {"name": "r²SCAN", "program": "dft", "known_error": "In our tests on 21 metals, its reflectance near 633 nm missed the measured one by 4 percentage points in the median, but by 19 to 28 in copper, TiN and AuAl₂, and in an earlier test by 38 in VN."}, "notes": ["The spectrum is that of independent particles, without local fields or spin–orbit coupling. The free electrons' damping isn't calculated, but taken as 0.1 eV. The transitions between bands are smeared by 0.1 eV, and their lifetimes, which would smooth peaks and dips, are left out.", "A reflectance is a flat surface's at normal incidence, and the colour is that of its mirror reflection in daylight. They and ε are means over polarisations. The film is free-standing and has that mean ε, and the sunlight is AM1.5G. The sphere is far smaller than the wavelength, and a value for a range is a mean over photon energy. The dip is the lowest clear local minimum from 390 to 750 nm, and its place is only rough.", "These are the figures of the magnetic order that is given, and can change much with that order. The plasma energy and colour can be far off if the moments are false.", "The lowest plasmon is taken as the first energy at which ε₁ rises through zero with an ε₂ under 2, or under 5 if that zero is sharp. The strongest peak of energy loss can lie far higher. Over 8 eV ε₁ often grazes zero, so the plasmon can be many eV wide, and another zero could have counted. Its energy hasn't been tested against measurement.", "The remaining notes are on the crystal's structure and ground state.", "r²SCAN can give a metal moments that are too large, or that the real one lacks, and can choose the wrong order."], "values": {"unscreened_plasma_energy_of_free_electrons_eV": 1.85, "least_unscreened_plasma_energy_over_polarisations_eV": 1.59, "polarisation_of_plasmon_and_onset": "across c", "lowest_plasmon_eV": 13.75, "interband_onset_eV": null, "reflectance_percent": {"450 nm": 51, "550 nm": 50, "633 nm": 49, "650 nm": 49}, "permittivity_at_633_nm": {"ε1": 10, "ε2": 20}, "dip_in_reflectance": {"wavelength_nm": 660, "reflectance_percent": 49}, "interband_ε2": {"0.5 eV": 54, "0.75 eV": 43, "1 eV": 33, "1.25 eV": 29, "1.5 eV": 23, "2 eV": 20, "3 eV": 21, "5 eV": 7.2}, "colour_CIELAB": {"L*": 76, "a*": -1, "b*": -1, "C*": 2}, "sunlight_absorbed_by_an_opaque_piece_percent": 47, "daylight_through_a_10_nm_film_percent": 20, "width_of_hyperbolic_range_eV": 0.0, "absorption_of_a_small_sphere_in_water_um2_per_um3": {"400 to 700 nm": 10, "700 to 1350 nm": 4.4}, "mean_interband_ε2_from_800_to_2500_nm": 35}, "structure": {"cell": {"a": 4.141, "c": 7.454}, "sites": [["Ti", "2a", 0, 0, 0], ["Rh", "2c", 0, 0.5, 0.25], ["Pd", "2d", 0, 0.5, 0.75], ["Sn", "2b", 0, 0, 0.5]], "relaxed_in": "r²SCAN", "starting_structure": "a calculated one from the Alexandria database"}, "ground_state": {"method": "r²SCAN", "program": "dft", "energy_above_hull_meV_per_atom": 46, "magnetic_order": "ferromagnetic"}, "notes_on_the_results": {"notes": ["The free electrons' plasma energy is 1.85 eV (2.0 across c and 1.6 along c). The plasmon is given for light polarised across c, where the crystal conducts best. That polarisation's ε₁ first rises through zero at 0.21 eV, but with an ε₂ of 44 that is too damped to count as a plasmon. The lowest zero that is sharp, or has little loss, is the plasmon at 13.75 eV.", "Up to 8 eV, the mean ε₂ of the transitions between bands has a local peak of 54 at 0.5 eV. For light polarised across c, the ε₂ of the transitions between bands is already over 1 at 0.3 eV, the lowest energy that is looked at, so no onset is given. A clear window, in which it stays under 1 just above the plasmon, is looked for only where the plasmon lies under 5 eV.", "At 633 nm, depending on the polarisation, it reflects 50% across c and 46% along c, a contrast of 4 points.", "The absorption of a small sphere of it in water has no strong, clear peak between 0.5 and 5 eV, but rises to 71 μm² per μm³ by 5 eV. The sphere's plasmon needs ε₁ near −3.5 and a small ε₂.", "From 3.18 eV to 3.68 eV, ε₁ is negative for one polarisation and positive for another. But to count as hyperbolic it has to be larger in size than ε₂ in both, and no such range is 0.05 eV wide. Within that stretch it comes nearest at 3.32 eV, where ε is 2.2 + 16i across c and −2.0 + 21i along c."]}, "run_times": {"this_property": ["r²SCAN single point with independent-particle optics (4 atoms, 3,456 k-points, 67 bands, k·p interpolation between the k-points, spin-polarised): 3.2 min on 4 vCPUs (AMD EPYC)."]}}